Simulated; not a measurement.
{"fragment": "Cl", "formula": "Cl", "covered_by": "C2H5*, 5 in the cell, or 5.3 a nm²", "face": "NiAl(110)", "about": "Part of a network of reactions for the thermal atomic layer deposition of NiAl on itself. The slab was cut from the crystal at rev-vdW-DF2's lattice (a = 2.881 Å), and is 6.2 Å thick, with its lowest 50% of atoms held and Al and Ni outermost. In rev-vdW-DF2 it had the lowest surface energy of 8 endings of 5 low-index faces that aren't polar, each in its smallest cell, at chemical potentials midway between those of the film's equilibria with its two neighbouring solids. In rev-vdW-DF2's tests of this slab with Cl, CO and an adatom, a finer k-mesh than the energies' moved an energy of adsorption by up to 0.02 eV (1.2%), a wider cell (where the site was the same) by 0.01 eV (1.1%), and more held layers by 0.04 eV (2.9%), where the percentages are of those energies' mean size.", "method": "Plane-wave PAW DFT in our DFT code. rev-vdW-DF2 made the structures and vibrations, from starts that learned potentials proposed, and r²SCAN+rVV10, optB88-vdW and RPBE are single points on those structures. optB88-vdW is close kin to rev-vdW-DF2, so their agreement shows little. RPBE has no dispersion, so it binds large fragments too weakly, to the slab and to each other. A star marks what is adsorbed. Energies are electronic, with no zero-point energy unless they say so. PET-MAD ran with D3 dispersion. The slab is Al32Ni32, with its lowest 32 atoms held, in a cell of 0.94 nm² by 22.5 Å, with a dipole correction. Its k-mesh is 2×2 shifted for structures and 3×3 for energies, which are extrapolated from a Gaussian smearing of 0.2 eV. Each energy had a search for lower electronic states. rev-vdW-DF2's also tested for a magnet, and the other methods have spin only where it found one. In a bond or a structure the slab's atoms are marked (s) and the layer's (l), and z is from the slab's highest atom under the layer alone. Atoms count as bonded within 1.22 times the sum of their covalent radii plus 0.1 Å, and hollows of different stacking aren't told apart. Wavenumbers are with the slab held still, so by the reduced mass the stretch of a bond to one of its atoms is too low, by up to about half where that atom is much the lighter. The layer is held still too, so the stretch of a heavy atom's bond to one of its light atoms can be several times too low. The layer's copies are spectators, and whatever the equation names is added to them. Every structure has that same count, which stay whole on the slab but are arranged anew, and its energy is taken against the layer alone, as its own search arranged it, which needn't be the lowest way. What is added can squeeze the spectators into the rest of a small cell, which can cost more than on a wide face at this coverage. Only a metal atom that is added, bare or in a complex, may bond to spectators, and not if one of its ligands is their like. Any other bond to one counts as another species, and so as another step. Whether such a layer would form, or last at a process's temperature, isn't tested here.", "the_layer_alone_in_rev-vdW-DF2": {"copies_by_their_bonds": {"C to 1 Al": 4, "C to 1 Al and 1 Ni": 1}}, "known_errors": ["Against 9 binding energies of H, O and small molecules on Ru, Rh and Ir, derived from measurements, the mean absolute error was 0.33 eV (29% of the mean size) in rev-vdW-DF2, 0.49 (43%) in r²SCAN+rVV10, 0.33 (29%) in optB88-vdW and 0.29 (25%) in RPBE. In rev-vdW-DF2, all of them were too strong. RPBE's error is mostly that of NH₃ and two alkanes, which it binds too weakly or not at all. In rev-vdW-DF2, 7 differences between them of over 0.2 eV (0.61 on average) were 25% off, and 100% had the right sign. So rev-vdW-DF2 missed our pass mark (0.2 eV and 25%, with differences under 50% off and 85% right in sign). Trends between faces are barely tested. No measured case had a halogen, a precursor or a large ligand, or was on Mo or a compound.", "That check is of clean faces. Among spectators only two values were checked, water's binding among O on Ru and CO's barrier to burning among O on Rh (with 0.44 of a layer, against the measured 0.5), and the mean absolute error was 0.18 eV (20% of the mean size) in rev-vdW-DF2, 0.33 (37%) in r²SCAN+rVV10, 0.18 (21%) in optB88-vdW and 0.27 (30%) in RPBE. These are too few for a pass.", "A lower arrangement may exist. A fragment that is no step's reactant has seldom had such a start.", "Of 161 random states and tops on covered faces, a search twice as long from another seed found one lower by over 0.1 eV for 29 (18%), by 1.12 eV at most, and only a higher one for 25. It found one for 1 of the 2 that had none.", "In 14 random cases with no spin in the narrower cells, VASP's r²SCAN+rVV10 gave the saddles' heights over their two ends within 0.008 eV of this program's on average (1.0% of their mean size), and 0.04 eV at worst."], "search": "The learned potential PET-MAD relaxed 72 starts, and then 32 changes to the lowest. Some were set aside, as a spectator broke up (2 starts). Another learned potential relaxed the lowest again. DFT relaxed 5 of the proposed structures.", "reaction": "Cl(g) → Cl*", "its_energy_eV": {"covered": {"rev-vdW-DF2": -3.39, "r²SCAN+rVV10": -3.51, "optB88-vdW": -3.39, "RPBE": -2.66, "range": "0.85 eV, 26% of their mean size (0.12 eV without RPBE)", "signs": "agree"}, "clean": {"rev-vdW-DF2": -3.32, "r²SCAN+rVV10": -3.45, "optB88-vdW": -3.29, "RPBE": -2.77}}, "rise_from_the_clean_face_eV": {"rev-vdW-DF2": -0.07, "r²SCAN+rVV10": -0.06, "optB88-vdW": -0.1, "RPBE": 0.11, "range": "0.21 eV, of values near zero (0.04 eV without RPBE)", "signs": "differ, but only by RPBE's"}, "in_rev-vdW-DF2": {"bonded": "Cl to 1 Al and 1 Ni", "bonded_on_the_clean_face": "Cl to 1 Al and 2 Ni", "bonds_to_the_slab_Å": {"Cl1–Al(s)": [2.38], "Cl1–Ni(s)": [2.42]}, "bader_charge_e": -0.72, "work_function_eV": {"the_layer_alone": 4.14, "with_it": 4.21}, "wavenumbers_cm-1": "81 121 213", "to_the_nearest_spectators_Å": ["Cl1–H(l) 2.81", "Cl1–H(l) 2.92", "Cl1–H(l) 3.01"], "structure_Å": "Cl1 0.00 0.00 1.53; Al(s) 0.19 -1.36 -0.41; Ni(s) -0.68 1.02 -0.55; H(l) -0.28 -2.66 2.40; H(l) -2.12 1.84 2.32; H(l) 2.50 1.37 2.47"}, "run_times": ["a search for a fragment's layers with the learned potential PET-MAD (148 atoms): 3,799 s on 16 vCPUs (AMD EPYC).", "anneals by molecular dynamics, and relaxations with a learned potential, and not DFT (99 atoms): 113 s on one shared H100.", "relaxations with a learned potential, and not DFT, 2 runs (99 to 100 atoms): 2 s each on one shared H100.", "rev-vdW-DF2 relaxation of a slab in our DFT code, 10 runs (99 to 100 atoms): 65 to 243 s each on 16 vCPUs (AMD EPYC, Intel Xeon).", "rev-vdW-DF2 single point on a slab in our DFT code, with a search for lower electronic states, 6 runs (99 to 100 atoms): 42 to 255 s each on 16 vCPUs (AMD EPYC, Intel Xeon).", "a search for a fragment's poses with the learned potential PET-MAD (65 atoms): 46 s on 16 vCPUs (AMD EPYC).", "a search for a fragment's poses among spectators with the learned potential PET-MAD (100 atoms): 521 s on 16 vCPUs (AMD EPYC).", "r²SCAN+rVV10 single point on a slab in our DFT code, with a search for lower electronic states, 3 runs (99 to 100 atoms): 76 to 163 s each on 16 vCPUs (AMD EPYC, Intel Xeon).", "optB88-vdW single point on a slab in our DFT code, with a search for lower electronic states, 3 runs (99 to 100 atoms): 27 to 43 s each on 16 vCPUs (AMD EPYC, Intel Xeon).", "RPBE single point on a slab in our DFT code, with a search for lower electronic states, 3 runs (99 to 100 atoms): 21 to 53 s each on 16 vCPUs (AMD EPYC, Intel Xeon).", "rev-vdW-DF2 force constants of an adsorbate by finite differences in our DFT code (100 atoms): 228 s on 16 vCPUs (Intel Xeon)."]}